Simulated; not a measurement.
{"step": "AlClI2* → AlI2* + Cl*", "face": "θ-CuAl₂(101)", "about": "Part of a network of reactions for the thermal atomic layer deposition of CuAl2 on itself. The slab was cut from the crystal at rev-vdW-DF2's lattice (a = 6.044, c = 4.870 Å), and is 6.3 Å thick, with its lowest 42% of atoms held and Al and Cu outermost. In rev-vdW-DF2 its surface energy is 20% above that of the lowest face that was tried, (001), at chemical potentials midway between those of the film's equilibria with its two neighbouring solids. In rev-vdW-DF2's tests of this slab with Cl, CO and an adatom, a finer k-mesh than the energies' moved an energy of adsorption by up to 0.03 eV (2.5%), a wider cell (where the site was the same) by 0.01 eV (1.1%), and more held layers by 0.11 eV (10.4%), where the percentages are of those energies' mean size. By rev-vdW-DF2's static energies this ending would take up more Al even at the film's Al-poor limit, so a lone fragment here binds to a face that would probably be partly covered. The film is taken to be this form of the crystal, though it may grow in another, or be amorphous.", "method": "Plane-wave PAW DFT in our DFT code. rev-vdW-DF2 made the structures and vibrations, from starts that learned potentials proposed, and r²SCAN+rVV10, optB88-vdW and RPBE are single points on those structures. optB88-vdW is close kin to rev-vdW-DF2, so their agreement shows little, and RPBE has no dispersion, so it binds large fragments too weakly. A star marks what is adsorbed. Each fragment is alone in its cell on a clean face, where a film that grows is crowded and rough. Energies are electronic, with no zero-point energy unless they say so. The slab is Al48Cu24, with its lowest 30 atoms held, in a cell of 1.41 nm² by 22.5 Å, with a dipole correction. Its k-mesh is 2×2 shifted for structures and 3×3 shifted for energies, which are extrapolated from a Gaussian smearing of 0.2 eV. Each energy had a search for lower electronic states. rev-vdW-DF2's also tested for a magnet, and the other methods have spin only where it found one. Wavenumbers are with the slab held still, so by the reduced mass the stretch of a bond to one of its atoms is too low, by up to about half where that atom is much the lighter. Reactants and products are each at their lowest found, and apart, from runs that aren't among those timed here. Free molecules and solids were relaxed in rev-vdW-DF2 too, in cells and meshes of their own, and each method has one cutoff for them and the slab. Atoms count as bonded within 1.22 times the sum of their covalent radii plus 0.1 Å, and hollows of different stacking aren't told apart.", "search": "The learned potential PET-MAD began 18 scans and 40 guesses with the bonds half made, and refined the lowest, which it also tried at 24 other places. Another learned potential climbed from 32 copies of the lowest tops. DFT tried 2 of the lowest paths, and a lower one may exist. Moves between sites and conformers are taken to be faster than the step. One calculator jumped between all these structures, which is the likely cause of any warning on its trajectory's energy.", "known_errors": ["Against 15 barriers of small molecules on Ru, Rh, Ir and NiAl, derived from measurements (three are those of functionals that match molecular beams, one of them RPBE), the mean absolute error was 0.41 eV (46% of the mean size) in rev-vdW-DF2, 0.50 (55%) in r²SCAN+rVV10, 0.35 (39%) in optB88-vdW and 0.16 (18%) in RPBE. On average rev-vdW-DF2 put the 7 from the gas 0.56 eV (77%) too low, the 5 splittings on the surface 0.29 eV (31%) too low and the 3 recombinations 0.28 eV (22%) too high. In rev-vdW-DF2, 29 differences between them of over 0.2 eV (0.87 on average) were 58% off, and 86% had the right sign. So rev-vdW-DF2 missed our pass mark (0.2 eV and 25%, with differences under 50% off and 85% right in sign). RPBE met it. Trends between faces are barely tested. No measured case had a halogen, a precursor or a large ligand, or was on Mo or a silicide.", "In all 26 whole reactions that were checked against tabulated enthalpies (of metal halides, carbonyls and RuO₄), all four methods put the way from the gaseous precursor to the film too far uphill, by a mean 1.6 to 1.9 eV a molecule (47% to 57% of the mean size). Their spread doesn't show this error, and how it's shared among the steps is unknown.", "A random 162 steps were searched again on PET-MAD alone, about three times as hard and from another seed. In rev-vdW-DF2 its top was over 0.1 eV lower (about 14% of a typical barrier) in 24, and that much higher in 11. Only 10 of the lower ones were converged saddles that lead to the products, and those were at most 0.5 eV lower.", "As a test of the program alone, VASP made r²SCAN+rVV10 single points on the same structures for 1099 steps of smaller fragments without spin. Its barriers differed from our DFT code's by a mean 0.004 eV (0.6% of their mean size), and by at most 0.03."], "outcome": "The top is a saddle that was converged on DFT's forces, with a negative curvature along its mode. DFT relaxations from its two sides gave the structures before and after it. Those could stop at 0.05 eV/Å, so either may be a shelf and no true minimum.", "top_above_the_reactants_eV": {"rev-vdW-DF2": 0.17, "r²SCAN+rVV10": 0.2, "optB88-vdW": 0.14, "RPBE": 0.18, "range": "0.06 eV, 35% of their mean size (0.06 eV without RPBE)"}, "top_above_the_free_molecule_eV": {"rev-vdW-DF2": -1.7, "r²SCAN+rVV10": -1.91, "optB88-vdW": -1.76, "RPBE": -0.75, "range": "1.16 eV, 76% of their mean size (0.21 eV without RPBE)", "signs": "agree"}, "reaction_energy_eV": {"rev-vdW-DF2": 0.11, "r²SCAN+rVV10": 0.08, "optB88-vdW": 0.11, "RPBE": 0.05, "range": "0.06 eV, of values near zero (0.03 eV without RPBE)", "signs": "agree"}, "rates": {"about": "By transition-state theory, at kT/h over the highest in free energy of the top and the two sides, with no tunnelling, diffusion or count of equivalent paths. Where two fragments meet, a constant is per site, and is to be multiplied by both coverages. The adsorbate's atoms vibrate harmonically on a rigid slab, with imaginary modes and those under 50 cm⁻¹ raised to that, which understates the entropy of what is loosely bound.", "°C": [200, 300, 400], "forward": {"rev-vdW-DF2_zero_point_change_to_the_top_eV": 0.0, "rev-vdW-DF2_prefactor_over_the_top_at_300_°C_per_s": "2.4e+12", "log10_rate_constant_per_s": {"rev-vdW-DF2": [10.6, 10.9, 11.1], "r²SCAN+rVV10": [10.3, 10.7, 11.0], "optB88-vdW": [11.0, 11.2, 11.4], "RPBE": [10.5, 10.9, 11.1], "range": [0.7, 0.5, 0.4], "range_without_RPBE": [0.7, 0.5, 0.4]}}, "backward": {"rev-vdW-DF2_zero_point_change_to_the_top_eV": 0.0, "rev-vdW-DF2_prefactor_over_the_top_at_300_°C_per_s": "3.0e+12", "log10_rate_constant_per_s": {"rev-vdW-DF2": [11.9, 12.0, 12.1], "r²SCAN+rVV10": [11.3, 11.5, 11.7], "optB88-vdW": [12.3, 12.3, 12.3], "RPBE": [11.2, 11.4, 11.6], "range": [1.1, 0.9, 0.7], "range_without_RPBE": [1.0, 0.8, 0.6]}}, "from_the_gas": {"about": "Of an ideal gas that is trapped at every collision, and then either leaves or takes this step, on 15 sites a nm².", "collisions_per_site_and_s_at_10_Pa": [4500.0, 4100.0, 3800.0], "log10_chance_per_collision": {"rev-vdW-DF2": [0.0, 0.0, 0.0], "r²SCAN+rVV10": [0.0, 0.0, 0.0], "optB88-vdW": [0.0, 0.0, 0.0], "RPBE": [0.0, 0.0, -0.1], "range": [0.0, 0.0, 0.1], "range_without_RPBE": [0.0, 0.0, 0.0]}}}, "in_rev-vdW-DF2": {"apart": {"AlClI2*": "Al to 1 Al and 1 Cu; I to 1 Al (×2)", "AlI2*": "Al to 1 Al and 1 Cu; I to 1 Al", "Cl*": "Cl to 1 Al and 1 Cu"}, "along_the_path": {"before": {"eV_against_the_top_on_the_structures_mesh": -0.08, "parting_Al1–Cl2_Å": 2.4, "bonded": "Al to 1 Al and 1 Cu; Cl to 1 Al"}, "top": {"eV_against_the_top_on_the_structures_mesh": 0.0, "parting_Al1–Cl2_Å": 3.05, "bonded": "Al to 1 Al and 1 Cu; Cl to 1 Al"}, "after": {"eV_against_the_top_on_the_structures_mesh": -0.13, "parting_Al1–Cl2_Å": 4.21, "bonded": "Al to 1 Al and 1 Cu; Cl to 1 Al and 1 Cu; I to 1 Al"}}, "at_the_top": {"bonds_to_the_slab_Å": {"Al1–Cu(s)": [2.33], "Al1–Al(s)": [3.02], "Cl2–Al(s)": [2.19]}, "own_bonds_Å": {"Al1–I3": 2.56, "Al1–I4": 2.52}, "bader_charge_e": -0.41, "bader_charges_e": {"Al1": 1.77, "Cl2": -0.81, "I3": -0.68, "I4": -0.69}, "work_function_eV": {"clean": 4.6, "with_it": 5.05}, "d_band_centre_of_the_bonded_atoms_when_clean_eV": -3.3, "largest_move_of_a_slab_atom_Å": 0.11, "wavenumbers_cm-1": "82i 10 19 20 40 43 62 89 117 283 323 366", "structure_Å": "Al1 0.00 0.00 1.90; Cl2 2.09 -2.21 2.05; I3 -1.93 -1.34 2.92; I4 1.28 1.55 3.42; Cu(s) 0.11 -0.09 -0.42; Al(s) -1.28 1.95 -0.02; Al(s) 1.74 -1.83 -0.08"}}, "notes": ["No barrier was sought between the gas and its adsorbed state."], "run_times": ["a search for a fragment's poses with the learned potential PET-MAD (76 atoms): 361 s on 16 vCPUs (AMD EPYC).", "a search for a step's saddles with the learned potential PET-MAD (76 atoms): 657 s on 16 vCPUs (AMD EPYC).", "rev-vdW-DF2 search for a saddle and its ends in our DFT code, with the learned potential PET-MAD choosing the steps (76 atoms): 588 s on 16 vCPUs (AMD EPYC).", "rev-vdW-DF2 relaxation of a slab in our DFT code (72 atoms): 53 s on 16 vCPUs (Intel Xeon).", "rev-vdW-DF2 single point on a slab in our DFT code, with a search for lower electronic states, 3 runs (72 to 76 atoms): 18 to 458 s each on 16 vCPUs (AMD EPYC, Intel Xeon).", "r²SCAN+rVV10 single point on a slab in our DFT code, with a search for lower electronic states, 2 runs (72 to 76 atoms): 117 to 152 s each on 16 vCPUs (AMD EPYC, Intel Xeon).", "optB88-vdW single point on a slab in our DFT code, with a search for lower electronic states, 2 runs (72 to 76 atoms): 28 to 35 s each on 16 vCPUs (AMD EPYC).", "RPBE single point on a slab in our DFT code, with a search for lower electronic states, 2 runs (72 to 76 atoms): 21 to 38 s each on 16 vCPUs (AMD EPYC, Intel Xeon).", "searches for saddles and their ends with a learned potential, and not DFT (76 atoms): 14 s on one shared H100.", "rev-vdW-DF2 force constants of an adsorbate by finite differences in our DFT code (76 atoms): 276 s on 16 vCPUs (AMD EPYC)."]}